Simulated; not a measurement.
{"formula": "Mn2CrTiTe6", "space_group": "R3", "property": "Bader charges", "method": {"name": "r²SCAN+rVV10, with Bader's analysis of the density", "program": "our DFT code", "known_error": "In our tests on over 100 crystals, our DFT code's and VASP's mean charges of an element differed by 0.01 e in the median, and by about 0.3 e at most, in perchlorates, where our DFT code's match a calculation with all the electrons."}, "notes": ["A Bader charge is not an oxidation state: in a salt it's usually smaller, and in an alloy it also counts how the atoms share the space.", "Our own script averages the atoms' charges, and gives any maximum of the density on a bond between two like atoms of a non-metal or metalloid to those atoms.", "Electrons between the atoms, as in an electride, count as an atom's unless the density has a maximum there.", "The values leave out spin–orbit coupling.", "The remaining notes are on the crystal's structure and ground state.", "r²SCAN+rVV10 can give a metal moments that are too large, or that the real one lacks, and can choose the wrong order."], "values": {"mean_charges_e": {"Mn": 0.95, "Cr": 0.98, "Ti": 1.45, "Te": -0.72}, "mean_basin_volumes_Å3": {"Mn": 12.9, "Cr": 12.6, "Ti": 11.4, "Te": 35.0}}, "structure": {"cell": {"a": 7.012, "c": 18.3}, "sites": [["Mn", "3a", 0, 0, 0], ["Mn", "3a", 0, 0, 0.4987], ["Cr", "3a", 0, 0, 0.1802], ["Ti", "3a", 0, 0, 0.6776], ["Te", "9b", -0.0019, 0.6753, 0.5903], ["Te", "9b", 0.0143, 0.3426, 0.758]], "relaxed_in": "r²SCAN+rVV10", "starting_structure": "a calculated one from the Alexandria database"}, "ground_state": {"method": "r²SCAN+rVV10", "program": "our DFT code", "energy_above_hull_meV_per_atom": 57, "magnetic_order": "ferromagnetic"}, "run_times": {"this_property": ["Our DFT code, r²SCAN+rVV10 single point with Bader charges (10 atoms, 7×7×7 k-mesh, spin-polarised): 76 s on 16 vCPUs (AMD EPYC)."]}}